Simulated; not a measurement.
{"formula": "BiTeO4", "space_group": "Cc", "property": "relaxed structure and formation energy", "method": {"name": "r²SCAN", "program": "dft", "known_error": "On oxides and halides in our tests, it missed measured formation enthalpies by 0.07 eV per atom and volumes by 1% on average. Its competing phases and elements may have used any of our builds. Put on one zero, their energies agreed within 0.13 meV per atom in nine of ten, but about one magnetic run in fifty ended in another state."}, "notes": ["A learned potential took the relaxation's first steps, and DFT finished it. No distortion of lower symmetry was looked for, except any that an order of spins or orbitals brings, so the crystal may be unstable against one.", "The values with spin–orbit coupling rest on a further run, with no atom moved. All the others leave it out. In our tests on four compounds of Pb, formation energies lay 0.12 eV per atom below measured enthalpies on average without the coupling, and 0.03 below with it.", "The hull is built from a list of measured and predicted phases of these elements, in the same method. Most of those were relaxed by a learned potential and then loosely by DFT, which in a few left the potential's cell as it was.", "Without spin–orbit coupling, which lowers free atoms of Tl, Pb, Bi and Po, the cohesive energy is too high.", "A label such as Bi1 counts that element's sites, in the structure's order.", "The formation energy is relative to rhombohedral Bi, trigonal Te and O₂ molecules.", "The relaxed crystal is itself among the listed phases, one from the Materials Project.", "With spin–orbit coupling a gap in r²SCAN is usually too narrow, so it needn't be nearer the real one than the gap without."], "structure": {"cell": {"a": 12.84, "b": 5.606, "c": 10.297, "beta": 114.69}, "sites": [["Bi", "4a", 0, 0.0352, 0], ["Bi", "4a", 0.2248, 0.4554, 0.5849], ["Te", "4a", 0.0027, 0.4919, 0.239], ["Te", "4a", 0.2727, 0.0803, 0.8569], ["O", "4a", 0.0747, 0.2796, 0.4003], ["O", "4a", 0.1034, 0.2648, 0.8593], ["O", "4a", 0.1056, 0.3786, 0.16], ["O", "4a", 0.1845, 0.101, 0.6517], ["O", "4a", 0.3165, 0.3961, 0.8394], ["O", "4a", 0.3933, 0.0912, 0.3226], ["O", "4a", 0.4032, 0.2546, 0.626], ["O", "4a", 0.4291, 0.2161, 0.0873]], "relaxed_in": "r²SCAN", "before_relaxation": {"source": "a calculated one from the Materials Project", "space_group": "Cc", "cell": {"a": 12.811, "b": 5.582, "c": 10.264, "beta": 114.76}, "sites": [["Bi", "4a", 0, 0.0386, 0], ["Bi", "4a", 0.2256, 0.4557, 0.5865], ["Te", "4a", 0.0012, 0.4922, 0.2398], ["Te", "4a", 0.2715, 0.0797, 0.8589], ["O", "4a", 0.0737, 0.2793, 0.4009], ["O", "4a", 0.1022, 0.2628, 0.8604], ["O", "4a", 0.1035, 0.3786, 0.1602], ["O", "4a", 0.1842, 0.0987, 0.6527], ["O", "4a", 0.3148, 0.3968, 0.8399], ["O", "4a", 0.3929, 0.0925, 0.3248], ["O", "4a", 0.4012, 0.2545, 0.6263], ["O", "4a", 0.4267, 0.2169, 0.0879]]}}, "values": {"formation_energy_eV_per_atom": -1.229, "energy_above_hull_meV_per_atom": 0, "cohesive_energy_eV_per_atom": 3.88, "band_gap_eV": 3.06, "gap_is_direct": false, "least_direct_gap_eV": 3.17, "density_g_per_cm3": 7.9, "volume_Å3_per_atom": 14.03, "magnetic_order": "none", "formation_energy_with_spin_orbit_eV_per_atom": -1.132, "band_gap_with_spin_orbit_eV": 2.89, "least_direct_gap_with_spin_orbit_eV": 3.03, "dimensions_of_bonding": 3, "is_polar": true, "nearest_neighbours_Å": {"Te–O": 1.89, "Bi–O": 2.19}, "neighbours": {"Bi1": "8 O at 2.35 to 2.74 Å", "Bi2": "6 O at 2.19 to 2.69 Å [1 more O at 3.20 Å]", "Te1": "6 O at 1.91 to 2.01 Å [TeO₆ octahedron, angles 85 to 96°]", "Te2": "4 O (3 at 1.89 to 1.98 and 1 at 2.42 Å) [TeO₃ trigonal pyramid]", "O1, O4, O5 and O7": "1 Te at 1.89 to 1.94 Å and 2 Bi at 2.23 to 2.44 Å", "O2": "2 Te at 1.93 and 2.42 Å (131° apart) and 2 Bi at 2.67 and 2.69 Å", "O3": "1 Te at 1.93 Å and 2 Bi at 2.19 and 2.53 Å", "O6": "2 Te at 1.98 and 2.01 Å (133° apart) and 1 Bi at 2.74 Å", "O8": "1 Te at 1.92 Å and 1 Bi at 2.35 Å (Te–O–Bi 132°)"}, "shortest_distances_of_other_pairs_Å": {"Bi–Bi": 3.81}, "lowest_mixture_of_other_formulas": [{"formula": "Bi2TeO6", "space_group": "P2_1/c", "share_of_atoms": 0.75, "formation_energy_eV_per_atom": -1.263, "structure_is_from": "our own calculations"}, {"formula": "TeO2", "space_group": "P4_32_12", "share_of_atoms": 0.25, "formation_energy_eV_per_atom": -1.056, "structure_is_from": "the Materials Project"}], "energy_above_that_mixture_meV_per_atom": -17}, "notes_on_the_results": {"notes": ["Through its 8 O, Bi1 shares edges with 2 Bi and 2 Te, and corners with 2 Bi and 6 Te. Through its 6 O, Bi2 shares edges with 2 Bi and 2 Te, and corners with 2 Bi (Bi–O–Bi 110 to 127°) and 3 Te. Through its 6 O, Te1 shares edges with 3 Bi, and corners with 4 Bi and 2 Te (Te–O–Te 131 to 133°). Through its 4 O, Te2 shares an edge with 1 Bi, and corners with 5 Bi and 2 Te (Te–O–Te 131 to 133°).", "Another structure of this formula, one from the Materials Project in space group C2, lies 4 meV per atom above the crystal, which counts as a tie, and has nearly the same volume.", "No moments survive from a start with parallel spins.", "The band gap is indirect, from the zone-boundary point k = (0.5, 0.5, −0.5) to the zone-boundary point k = (1, 0, 0). The least direct gap lies at the zone-boundary point k = (0.5, 0.5, −0.5). Here k is in the reciprocal axes of the conventional cell.", "Without spin–orbit coupling, a wide gap in r²SCAN of an oxide of Bi is typically within about 10% of the measured edge of absorption."]}, "run_times": {"relaxation_and_ground_state": ["The learned potential PET-MAD, first guess at the structure, which DFT may not use (24 atoms): 15 s on 4 vCPUs (AMD EPYC).", "r²SCAN single point, 3 runs (24 atoms): from 23 s (24 k-points) to 83 s (120 k-points) on 4 vCPUs (Intel Xeon), summing to 2.3 min.", "r²SCAN relaxation (24 atoms, 30 k-points, 8 steps): 32 s on 4 vCPUs (Intel Xeon 6975P-C).", "r²SCAN single point with band energies, 2 runs (24 atoms, 30 k-points): 34 s (bands at 28 k-points) and 50 s (bands at 78 k-points) on 4 vCPUs.", "r²SCAN+SOC single point with band energies (24 atoms, 24 k-points, bands at 11 k-points): 65 s on 4 vCPUs (AMD EPYC 9R45).", "r²SCAN+SOC single point with band energies (24 atoms, 24 k-points, with a search for the band edges over many further k-points): 4 s on one H100 GPU.", "Together these used 22 vCPU-minutes and 4 s of an H100."]}}